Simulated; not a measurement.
{"formula": "CuH", "space_group": "P6_3mc", "property": "relaxed structure and ground state", "method": {"name": "r²SCAN+D3", "program": "dft", "in_general": "The crystal is relaxed with density functional theory in a plane-wave PAW code, using r²SCAN+D3, with spin. That is r²SCAN, a meta-GGA functional, with the D3(BJ) correction for dispersion forces. DFT starts from a learned potential's guess (PET-MAD or PET-OMat) where that lies near the starting structure, and from the starting structure too where the guess goes far. A few collinear magnetic orders are tried wherever a moment survives, and the relaxation keeps the starting symmetry unless such an order lowers it. All this is at 0 K, for perfectly ordered crystals, without zero-point energy, spin–orbit coupling or a Hubbard U. D3 adds an attraction between pairs of atoms, whose strength goes by their elements and their numbers of neighbours. It is used with Becke–Johnson damping and without its three-body term. D4 has one, but its pair terms differ too, since they depend on charges and have other fitted numbers. In the binding between layers, chains or molecules, that difference outweighed the triples in about half of 38 crystals that we compared. For some elements the pairs' strength can change abruptly with the number of neighbours, which put steps of up to 75 meV per atom in the energies of their measured crystals as we scaled the cells. Such steps turned up with Cr, Mn, Fe, Co, Ni, Ge, Mo, Tc, Ru, Pd, In, Sn, W, Re, Tl and Pb, though seldom with some of them."}, "structure": {"cell": {"a": 2.807, "c": 4.502}, "sites": [["Cu", "2b", "1/3", "2/3", 0], ["H", "2b", "1/3", "2/3", 0.3803]], "relaxed_in": "r²SCAN+D3", "starting_structure": "a measured one from the Crystallography Open Database", "before_relaxation": {"space_group": "P6_3mc", "cell": {"a": 2.893, "c": 4.614}, "sites": [["Cu", "2b", "1/3", "2/3", 0], ["H", "2b", "1/3", "2/3", 0.385]]}}, "values": {"volume_Å3_per_atom": 7.68, "density_g_per_cm3": 6.98, "formation_energy_eV_per_atom": 0.114, "band_gap_eV": 0.76, "least_direct_gap_eV": 1.66, "magnetic_order": "none"}, "measured": ["Measured at an unlisted temperature: a = 2.893 Å and c = 4.614 Å (Wyckoff, Crystal Structures, volume 1, 1963; COD 9008866). The relaxed volume is 8.1% smaller. In the measured cell, the relaxed fractional coordinates put every atom within 0.02 Å of its measured place."], "notes_on_the_results": {"notes": ["Relaxed CuH: space group P6_3mc, 4 atoms in the primitive cell, 7.68 Å³ per atom, 6.98 g/cm³", "Neighbours: Cu has 4 H at 1.71 Å and 12 Cu (6 at 2.77 and 6 at 2.81 Å) [CuH₄ tetrahedron]. H has 4 Cu at 1.71 Å.", "Formation energy: 0.114 eV per atom, from fcc Cu (space group Fm-3m) and H₂ molecules.", "Magnetism: no moments survive from a start with parallel spins.", "Band gap (r²SCAN+D3): 0.76 eV, indirect, from a point near k = (0.24, 0.24, 0) to Γ. The least direct gap is 1.66 eV, at a point near k = (0.33, 0.33, 0). Here k is in the reciprocal axes of the conventional cell."]}, "run_times": {"this_calculation": ["r²SCAN+D3 single point, 3 runs (4 atoms): from 3 s (320 k-points, spin-polarised) to 3 s (1,352 k-points) on 4 vCPUs (AMD EPYC), summing to 9 s.", "r²SCAN+D3 relaxation (4 atoms, 726 k-points, 7 steps): 4 s on 4 vCPUs (AMD EPYC).", "r²SCAN+D3 single point with band energies, 4 runs (4 atoms, 847 k-points): from 3 s (bands at 33 k-points) to 4 s (bands at 301 k-points) on 4 vCPUs (AMD EPYC), summing to 13 s.", "s-dftd3, D3 dispersion energies at several volumes (4 atoms): 1 s on 4 vCPUs (AMD EPYC).", "Together these used 1.8 vCPU-minutes."]}}